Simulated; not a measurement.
{"formula": "Li4MnFe3O8", "space_group": "C2/m", "property": "a calculation that gave no result", "of": {"calculation": "magnetocrystalline anisotropy", "settings": {"functional": "r2SCAN", "self-consistent": false}}, "method": {"name": "magnetocrystalline anisotropy, for the crystal as relaxed in r²SCAN+U (U = 1.7 eV on Mn and 2.5 eV on Fe)", "program": "dft"}, "notes": ["The remaining notes are on the crystal's structure and ground state.", "In our tests on oxides, the gap in r²SCAN with a U missed measured ones by 0.5 eV on average, and was about as often too wide as too narrow.", "r²SCAN+U can choose the wrong magnetic order, or give one to a crystal that really has none."], "structure": {"cell": {"a": 10.353, "b": 5.839, "c": 5.858, "beta": 124.31}, "sites": [["Li", "2a", 0, 0, 0], ["Li", "2b", 0, 0.5, 0], ["Li", "4f", 0.25, 0.25, 0.5], ["Mn", "2c", 0, 0, 0.5], ["Fe", "2d", 0, 0.5, 0.5], ["Fe", "4e", 0.25, 0.25, 0], ["O", "4i", 0.2577, 0, 0.7735], ["O", "4i", 0.2603, 0, 0.2517], ["O", "8j", 0.0078, 0.2401, 0.7386]], "relaxed_in": "r²SCAN+U (U = 1.7 eV on Mn and 2.5 eV on Fe)", "starting_structure": "a calculated one from the Materials Project"}, "ground_state": {"method": "r²SCAN+U", "program": "dft", "energy_above_hull_meV_per_atom": 33, "magnetic_order": "antiferromagnetic"}, "notes_on_the_results": {"notes": ["The anisotropy is not settled, since the spins' response to spin–orbit coupling comes out unstable. An unstable response may be the method's fault, or the calculated collinear order may be no minimum."]}, "run_times": {"this_calculation": ["r²SCAN single point with force-theorem magnetic anisotropy, stopped by an error, 3 runs (32 atoms, 32 k-points, spin-polarised): 68 s to 1.8 min each on 16 vCPUs (Intel Xeon), summing to 4.1 min."]}}